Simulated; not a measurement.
{"formula": "C6H7BrClN", "space_group": "P-1", "property": "spin–orbit splittings at the band edges", "method": {"name": "r²SCAN with spin–orbit coupling", "program": "dft", "known_error": "In our tests on 11 semiconductors with no atom heavier than tellurium, r²SCAN's split-off energies were typically 5% under the measured ones (in Carrier and Wei, arXiv:cond-mat/0403409), while its gaps are usually too narrow, and its spin splittings have had only one test against measurement (Sakano et al., arXiv:1205.3005)."}, "notes": ["The bands, and so the gap, were made self-consistent with spin–orbit coupling, with no atom moved.", "The crystal has an inversion, which with time reversal keeps every level twofold, so no band's spins are split.", "Coordinates of k are in the reciprocal axes of the conventional cell.", "The remaining notes are on the crystal's structure and ground state.", "In a crystal of molecules, the gap in r²SCAN+rVV10 was typically 35 to 45% narrower than by G₀W₀ in our tests."], "values": {"r²SCAN_gap_without_the_coupling_eV": 4.0, "r²SCAN_gap_with_the_coupling_eV": 3.96, "valence_top_at": "zone-boundary point k = (0, 0, 0.5)", "conduction_bottom_at": "near k = (0.02, 0.46, 0.25)", "valence_spin_splitting_meV": 0, "valence_spin_splitting_coefficient_α_eV_Å": 0, "conduction_spin_splitting_meV": 0, "conduction_spin_splitting_coefficient_α_eV_Å": 0}, "structure": {"cell": {"a": 4.353, "b": 6.266, "c": 13.672, "alpha": 91.09, "beta": 94.19, "gamma": 102.94}, "sites": [["C", "2i", 0.0115, 0.2701, 0.2999], ["C", "2i", 0.0199, 0.5688, 0.7656], ["C", "2i", 0.0837, 0.4182, 0.1413], ["C", "2i", 0.1477, 0.0982, 0.2756], ["C", "2i", 0.2147, 0.2442, 0.116], ["C", "2i", 0.2512, 0.0849, 0.1824], ["H", "2i", 0.0577, 0.5404, 0.0884], ["H", "2i", 0.0775, 0.296, 0.453], ["H", "2i", 0.1268, 0.4359, 0.7445], ["H", "2i", 0.1705, 0.974, 0.3282], ["H", "2i", 0.2196, 0.5958, 0.5951], ["H", "2i", 0.2576, 0.8701, 0.5897], ["H", "2i", 0.3581, 0.952, 0.162], ["N", "2i", 0.1051, 0.7224, 0.6032], ["Br", "2i", 0.415, 0.2603, 0.5819], ["Cl", "2i", 0.3296, 0.2235, -0.0018]], "relaxed_in": "r²SCAN+rVV10", "starting_structure": "a measured one from the Crystallography Open Database"}, "ground_state": {"method": "r²SCAN+rVV10", "program": "dft", "energy_above_hull_meV_per_atom": 166, "magnetic_order": "none"}, "notes_on_the_results": {"notes": ["Without the coupling, neither edge is a threefold level that lies clear of the other bands, so no split-off energy is given.", "The remaining notes are on the crystal's structure and ground state.", "Its volume ends 8% smaller than in the measured structure from which it began. The calculation leaves out thermal and zero-point expansion."]}, "run_times": {"this_property": ["r²SCAN single point, 2 runs (32 atoms): 4 s (30 k-points) and 10 s (120 k-points) on 16 vCPUs (AMD EPYC).", "r²SCAN single point with band energies, 3 runs (32 atoms, 30 k-points): from 7 s (bands at 30 k-points) to 13 s (bands at 102 k-points) on 16 vCPUs, summing to 28 s.", "r²SCAN+SOC single point with band energies (32 atoms, 30 k-points, with a search for the band edges over many further k-points): 13 s on 16 vCPUs (AMD EPYC).", "Together these used 15 vCPU-minutes."]}}